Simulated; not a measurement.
{"formula": "Ca8Mg2Sn", "space_group": "Immm", "property": "Bader charges", "method": {"name": "r²SCAN, with Bader's analysis of the density", "program": "our DFT code", "known_error": "In our tests on over 100 crystals, our DFT code's and VASP's mean charges of an element differed by 0.01 e in the median, and by about 0.3 e at most, in perchlorates, where our DFT code's match a calculation with all the electrons."}, "notes": ["Sites are numbered by element in the order of the structure's list, and are given only where an element's atoms differ by 0.05 e or more.", "A Bader charge is not an oxidation state: in a salt it's usually smaller, and in an alloy it also counts how the atoms share the space.", "Our own script averages the atoms' charges, and gives any maximum of the density on a bond between two like atoms of a non-metal or metalloid to those atoms.", "Electrons between the atoms, as in an electride, count as an atom's unless the density has a maximum there.", "The values leave out spin–orbit coupling."], "caution": "The crystal's structure or ground state is in some doubt; see the notes after the results.", "values": {"mean_charges_e": {"Ca": 1.1, "Mg": -2.94, "Sn": -2.94}, "charges_of_unlike_sites_e": {"Ca1": 1.14, "Ca2": 1.0, "Ca3": 1.14}, "mean_basin_volumes_Å3": {"Ca": 21.3, "Mg": 76.4, "Sn": 70.5}}, "structure": {"cell": {"a": 5.687, "b": 7.969, "c": 17.384}, "sites": [["Ca", "4g", 0, 0.2606, 0], ["Ca", "4i", 0, 0, 0.1812], ["Ca", "8l", 0, 0.2366, 0.3582], ["Mg", "4j", 0.5, 0, 0.3169], ["Sn", "2b", 0, 0.5, 0.5]], "relaxed_in": "r²SCAN", "starting_structure": "a calculated one from the Alexandria database"}, "ground_state": {"method": "r²SCAN", "program": "our DFT code", "energy_above_hull_meV_per_atom": 94, "magnetic_order": "none"}, "notes_on_the_results": {"notes": ["The remaining notes are on the crystal's structure and ground state.", "The crystal's relaxation moved far from the starting structure."]}, "run_times": {"this_property": ["Our DFT code, r²SCAN single point with Bader charges (11 atoms, 240 k-points): 21 s on 16 vCPUs (AMD EPYC)."]}}